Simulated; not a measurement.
{"formula": "La2GeSb", "space_group": "Cmcm", "property": "plasma frequency and Fermi velocity", "method": {"name": "r²SCAN+rVV10", "program": "The DFT code and BoltzTraP2 26.3.1", "known_error": "In our tests on 28 metals, its plasma frequencies missed the measured ones by 13% in the median and were mostly too high, most of all in the magnets Fe and FeSn, at 1.7 and 2.6 times the measured."}, "notes": ["BoltzTraP2 interpolated the bands from 2599 irreducible k-points. The sums over the Fermi surface are at 300 K, without spin–orbit coupling. The plasma frequency is Drude's, unscreened. All electrons are taken to have one mean free path λ, which isn't calculated. Correlations that make electrons heavier are left out."], "values": {"plasma_frequency_eV": 2.33, "rms_fermi_velocity_1e5_m_per_s": 3.63, "resistivity_times_mean_free_path_1e-16_ohm_m2": 34.6, "lowest_plasma_frequency_eV": 1.89, "highest_plasma_frequency_eV": 2.96, "resistivity_times_mean_free_path_along_best_axis_1e-16_ohm_m2": 20.6, "resistivity_times_mean_free_path_along_worst_axis_1e-16_ohm_m2": 54.6}, "structure": {"cell": {"a": 4.654, "b": 24.632, "c": 4.347}, "sites": [["La", "4c", 0, 0.0608, 0.25], ["La", "4c", 0, 0.3183, 0.25], ["Ge", "4c", 0, 0.4623, 0.25], ["Sb", "4c", 0, 0.1876, 0.25]], "relaxed_in": "r²SCAN+rVV10", "starting_structure": "a calculated one from the Alexandria database"}, "ground_state": {"method": "r²SCAN+rVV10", "program": "dft", "energy_above_hull_meV_per_atom": 73, "magnetic_order": "none"}, "notes_on_the_results": {"notes": ["The plasma frequency is 2.96 eV along c, 1.96 along b and 1.89 along a, with a root mean square of 2.33. On their own k-mesh, these sums have 0.49 states per eV and atom at the Fermi level.", "The resistivity times λ is 20.6 × 10⁻¹⁶ Ω m² along c, 49.9 along b and 54.6 along a, with a harmonic mean of 34.6."]}, "run_times": {"this_property": ["r²SCAN+rVV10 single point with band energies, 10 runs (8 atoms, 243 k-points): from 10 s (bands at 68 k-points) to 35 s (bands at 1,299 k-points) on 16 vCPUs (AMD EPYC), summing to 3.0 min.", "BoltzTraP2, band interpolation and Boltzmann transport, 5 runs (8 atoms, 5 bands): from 2 s (68 irreducible k-points) to 33 s (2,599 irreducible k-points) on 4 vCPUs (Intel Xeon), summing to 46 s.", "Together these used 52 vCPU-minutes."]}}